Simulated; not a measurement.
{"formula": "NbSbO4", "space_group": "Pnna", "property": "band gap under pressure", "method": {"name": "r²SCAN, from cells of slightly less and more volume with the shape and atoms relaxed, at 0 K", "program": "dft", "known_error": "In our tests of r²SCAN on nine mostly stiff crystals without moments, the gap's dE/d ln V was on average 1.0 eV from the measured one and its dE/dP 7 meV per GPa, though a soft crystal's error per GPa can be many times that."}, "notes": ["The slopes leave out spin–orbit coupling, which can change them.", "The remaining notes are on the crystal's structure and ground state.", "The gap in r²SCAN is typically 20 to 30% too narrow, by our tests."], "caution": "Some of these results are doubtful; see the notes after them.", "structure": {"cell": {"a": 5.585, "b": 11.889, "c": 4.994}, "sites": [["Nb", "4d", 0.1358, 0.25, 0.25], ["Sb", "4c", 0.25, 0, 0.6929], ["O", "8e", 0.0792, 0.0949, 0.4175], ["O", "8e", 0.1537, 0.6991, 0.5078]], "relaxed_in": "r²SCAN", "starting_structure": "a calculated one from the Materials Project"}, "values": {"gap_slope_with_pressure_meV_per_GPa": 2.0, "gap_slope_with_log_volume_eV": -0.17, "least_direct_gap_slope_with_log_volume_eV": 1.1, "hydrostatic_bulk_modulus_GPa": 86.1}, "ground_state": {"method": "r²SCAN", "program": "dft", "energy_above_hull_meV_per_atom": 0, "band_gap_eV": 2.82, "band_gap_with_spin_orbit_eV": 2.81, "magnetic_order": "none"}, "notes_on_the_results": {"notes": ["With 2% less and more volume (steps of 0.02 in ln V), and the shape and atoms relaxed, the pressure changes by +1.81 and −1.64 GPa, which is a bulk modulus of 86.1 GPa. Each 1% of volume changes a by 0.28%, b by 0.28% and c by 0.44%.", "The r²SCAN gap changes by +2 meV when squeezed and by −4 meV when stretched, so dE/d ln V is −0.17 eV and dE/dP is 2.0 meV per GPa.", "The least direct gap changes by −23 meV when squeezed and by +21 meV when stretched, so its dE/d ln V is 1.10 eV and its dE/dP is −12.8 meV per GPa.", "A slope of under 1 eV in the volume is within the method's error, so even its sign is unsure."]}, "run_times": {"this_property": ["r²SCAN relaxation in a fixed cell, 6 runs (24 atoms, 120 k-points): from 16 s (2 steps) to 31 s (5 steps) on 16 vCPUs (AMD EPYC), summing to 2.2 min.", "r²SCAN single point with band energies, 3 runs (24 atoms): from 8 s (36 k-points, bands at 36 k-points) to 16 s (24 k-points, bands at 36 k-points) on 16 vCPUs, summing to 35 s.", "Together these used 45 vCPU-minutes."]}}